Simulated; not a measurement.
{"formula": "Y2TiPd3Ga4", "space_group": "P-4m2", "property": "Bader charges", "method": {"name": "r²SCAN, with Bader's analysis of the density", "program": "our DFT code", "known_error": "In our tests on over 100 crystals, our DFT code's and VASP's mean charges of an element differed by 0.01 e in the median, and by about 0.3 e at most, in perchlorates, where our DFT code's match a calculation with all the electrons."}, "notes": ["Sites are numbered by element in the order of the structure's list, and are given only where an element's atoms differ by 0.05 e or more.", "A Bader charge is not an oxidation state: in a salt it's usually smaller, and in an alloy it also counts how the atoms share the space.", "Our own script averages the atoms' charges, and gives any maximum of the density on a bond between two like atoms of a non-metal or metalloid to those atoms.", "Electrons between the atoms, as in an electride, count as an atom's unless the density has a maximum there."], "values": {"mean_charges_e": {"Y": 1.75, "Ti": 1.23, "Pd": -1.24, "Ga": -0.25}, "charges_of_unlike_sites_e": {"Ga1": 0.26, "Ga2": 0.26, "Ga3": -0.76}, "mean_basin_volumes_Å3": {"Y": 16.2, "Ti": 12.2, "Pd": 23.1, "Ga": 18.0}}, "structure": {"cell": {"a": 4.071, "c": 11.209}, "sites": [["Y", "2g", 0, 0.5, 0.2494], ["Ti", "1a", 0, 0, 0], ["Pd", "1b", 0.5, 0.5, 0], ["Pd", "2g", 0, 0.5, 0.6336], ["Ga", "1c", 0.5, 0.5, 0.5], ["Ga", "1d", 0, 0, 0.5], ["Ga", "2g", 0, 0.5, 0.8541]], "relaxed_in": "r²SCAN", "starting_structure": "a calculated one from the Alexandria database"}, "ground_state": {"method": "r²SCAN", "program": "our DFT code", "energy_above_hull_meV_per_atom": 87, "magnetic_order": "none"}, "run_times": {"this_property": ["Our DFT code, r²SCAN single point with Bader charges (10 atoms, 432 k-points): 80 s on 4 vCPUs (Intel Xeon)."]}}